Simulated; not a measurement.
{"formula": "Y2SiO5", "space_group": "C2/c", "property": "point defect", "of": {"defect": "Zr on Y's site", "site": ["Y", "8f", 0.1416, 0.1234, 0.8352]}, "method": {"name": "r²SCAN supercell at one k-point, searched from several starting structures in PBEsol, corrected for its size, and set against HSE06's band edges, with the energies of the states that are stable or nearly so from a larger supercell of 192 atoms", "program": "VASP 6.6.1, with our DFT code for the band edges and the permittivity, and pydefect 0.10.1 for the correction", "known_error": "Twenty donors' levels were 0.15 eV from measured ones on average, but the seven deeper than 0.1 eV were 0.4 off and the worst 1.4; formation energies were 0.5 eV off for Schottky and Frenkel pairs, nearly all in halides, and a like calculation of neutral oxygen vacancies was 0.8 eV off; those tests had no larger supercell."}, "notes": ["Where Zr has a partly filled d or f shell, its levels are less sure, since r²SCAN misplaces such a shell.", "The remaining notes are on the crystal's structure and ground state.", "The gap in r²SCAN is typically 20 to 30% too narrow, by our tests."], "caution": "Some of these results are doubtful; see the notes after them.", "structure": {"cell": {"a": 14.431, "b": 6.739, "c": 10.426, "beta": 122.2}, "sites": [["Y", "8f", 0.0367, 0.2446, 0.4653], ["Y", "8f", 0.1416, 0.1234, 0.8352], ["Si", "8f", 0.1814, 0.4094, 0.3075], ["O", "8f", 0.0178, 0.0954, 0.8974], ["O", "8f", 0.0898, 0.4978, 0.1415], ["O", "8f", 0.1191, 0.2133, 0.3206], ["O", "8f", 0.2036, 0.1466, 0.6751], ["O", "8f", 0.2005, 0.4319, 0.9371]], "relaxed_in": "r²SCAN", "starting_structure": "a measured one from the Crystallography Open Database"}, "values": {"host_band_gap_eV": 6.51, "stable_charges": [1, 0, -1], "transition_levels": [{"charges": "+1/0", "above_valence_band_eV": 5.41, "below_conduction_band_eV": 1.1}, {"charges": "0/-1", "above_valence_band_eV": 6.09, "below_conduction_band_eV": 0.42}], "formation_energy_with_fermi_level_at_valence_band_top_eV": {"+1": -4.01, "0": 1.4, "-1": 7.49}, "formation_energy_with_fermi_level_in_mid_gap_eV": -0.75, "growth_for_these_energies": {"favours_the_defect": "most", "chemical_potentials_from_elements_at_0_K_eV": {"Zr": -1.94, "Y": -3.0}, "in_equilibrium_with": ["solid Y₂Si₂O₇ from the Materials Project", "solid ZrO₂ from the Materials Project", "solid ZrSi from the Materials Project"]}, "unpaired_electrons": {"+1": 0, "0": 1, "-1": 2}, "capture_of_a_carrier": {"charge_before": 0, "captures": "hole", "zero_phonon_line_eV": 5.41, "relaxation_energy_eV": 1.26, "mean_phonon_energy_meV": 68, "huang_rhys_factor": 18.5, "classical_barrier_to_nonradiative_capture_eV": 3.42, "emission_peak_if_radiative_eV": 4.15, "emission_width_at_300_K_eV": 0.74}}, "ground_state": {"method": "r²SCAN", "program": "our DFT code", "energy_above_hull_meV_per_atom": 0, "magnetic_order": "none"}, "notes_on_the_results": {"notes": ["Charges from +1 to −1 were calculated, in a supercell of 96 atoms whose images lie 10.4 Å apart. There, at one mean-value k-point, away from Γ, VASP relaxed 55 defect structures with PBEsol, and then, with r²SCAN, the best at each charge that the defect held. A relaxation stops, often at its first step in the second functional, once it is predicted to gain under 4 meV more in the first or 8 meV in the second, and that gain is counted. One that runs out of steps may have up to 50 meV left. The size correction (after Kumagai and Oba) uses a static permittivity of 10.0 to 12.0 by axis. Each of two sites of Y had its own search through the charges. The numbers here are for the site Y2, on which the defect costs least in r²SCAN, to within 0.05 eV, at a charge of 0.", "Aligned by the mean electrostatic potential, HSE06's valence-band top lies 0.76 eV below r²SCAN's, and its conduction-band bottom 0.29 eV above r²SCAN's, whose gap is 5.45 eV with the supercell's settings. Unless it is said below, a deep level stays put while those edges move, so its depth changes by that edge's shift.", "With r²SCAN, VASP also relaxed the states that are stable or nearly so in a larger supercell, of 192 atoms whose images lie 13.5 Å apart, and corrected them likewise. That changed their energies by −0.01 eV at +1, 0.00 eV at 0 and +0.02 eV at −1. The results include those changes, while the structures, the relaxation that follows a capture and any other state's energy are the first cell's. Counting from the valence-band top, the first cell alone gave (+1/0) at 5.41 eV; (0/−1) at 6.07 eV.", "At a charge of +1, it has 6 O at 2.04 to 2.17 Å, where Y had 6 O at 2.21 to 2.29 Å. At a charge of 0, with one unpaired electron and 80% of the atoms' spin on one Zr, it has 6 O at 2.16 to 2.28 Å, where Y had 6 O at 2.21 to 2.29 Å. At a charge of −1, with two unpaired electrons and 64% of the atoms' spin on one Zr, it has 6 O at 2.16 to 2.36 Å, where Y had 6 O at 2.21 to 2.29 Å.", "At a charge of 0 the defect can capture a hole from the valence-band top, which frees 5.41 eV. The atoms then move, by 2.3 amu^½ Å in mass-weighted distance, and give 1.26 eV to phonons, so the emission peaks at 4.15 eV. Of that relaxation, 0.38 eV is the correction for the cell's size, mostly for the ions' polarisation beyond it. The motion and its forces are only those within the cell. By the forces that set off that motion, the phonons' mean energy is 68 meV, and so the Huang–Rhys factor is 18. That makes the band 0.69 eV wide at half its height in the cold, and 0.74 eV at 300 K. The two states' parabolas cross 3.4 eV up, which is the classical barrier to capture without light. Any error in HSE06's gap passes into these energies. Stiff modes rule the phonons' mean energy, so the Huang–Rhys factor is a lower bound. The hole is taken from its band's edge, though by this method it first traps itself in this crystal, by 0.97 eV, which would lower the zero-phonon line by as much. In our tests in GaN, this method's emission peaks were 0.15 to 0.9 eV too low.", "The levels on the other site are only for information, and are from r²SCAN's energies in the first supercell, counted from HSE06's valence-band top. On Y1 it costs 0.35 eV more in mid-gap, and has (+1/0) at 5.23 eV; (0/−2) at 6.12 eV; (−2/−3) at 6.34 eV.", "O₂ is taken as no richer than at 1000 K and 1 bar, and all else is at 0 K. With the Fermi level less than 4.01 eV above the valence-band top its energy is below zero, so it would form until it had pushed the Fermi level back.", "Each charge's spin was chosen in PBEsol, at a k-point that splits degenerate levels, so a higher one may be the true one. Only the nearest neighbours are listed, so longer bonds may be left out. An element's sites are numbered in the order in which the structure lists them. HSE06 often makes so wide a gap too narrow, by a few tenths of an eV or, in the widest, by over 2 eV, so levels may lie further from one edge or both than is given, and one just inside the true gap may be missed. The edges' error also passes into the formation energies of charged states, and of those with a shallow or localised carrier."]}, "run_times": {"this_property": ["Our DFT code, r²SCAN single point (32 atoms, 30 k-points): 17 s on 4 vCPUs (Intel Xeon 6975P-C).", "Our DFT code, HSE06 single point with band energies (32 atoms, 16 k-points, bands at 4 k-points): 2.1 min on 16 vCPUs (AMD EPYC).", "Our DFT code, r²SCAN single point with band energies (32 atoms, 60 k-points, bands at 4 k-points): 10 s on 16 vCPUs (AMD EPYC).", "Our DFT code, r²SCAN DFPT Γ-point phonons, permittivity and Born charges with their ground state (32 atoms, 30 k-points, further k-points of its own for the field's response): 86 s on 16 vCPUs (AMD EPYC).", "pydefect, finite-size charge corrections, 59 runs: 2 to 3 s each on 4 vCPUs (AMD EPYC), summing to 2.3 min.", "Its runs, timed or not, include those on the perfect crystal, and any on an element, but not those behind its hull of competing phases."]}}